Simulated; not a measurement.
{"formula": "Am2O2Br", "space_group": "C2/m", "property": "band gap", "method": {"name": "HSE06, without phonons or spin–orbit coupling", "program": "our DFT code", "known_error": "We have no test on such magnets, and in our tests on four magnetic dioxides of actinides HSE06 missed the measured gap by 0.3 eV on average."}, "notes": ["The least direct gap is taken within one spin.", "With americium this gap may depend on the code: in our one test, of its diiodide, VASP's was 0.4 eV narrower than our DFT code's.", "HSE06's band edges were sought on its k-mesh, at points where the ground state's bands lie at or near their edges, and where its own levels pointed to a narrower gap. So a place that symmetry doesn't fix is usually taken from those bands, and is only rough.", "HSE06 with spin–orbit coupling isn't set up here for magnets.", "Spin–orbit coupling, which is left out, splits a partly filled f shell, and may change this gap markedly.", "Coordinates of k are in the reciprocal axes of the conventional cell.", "The remaining notes are on the crystal's structure and ground state.", "Nearly all the compounds of Am from which the hull is built are copies of like elements' compounds, so a missing competing phase is likelier than usual.", "A partly filled 5f shell has several states in r²SCAN, and a calculation can end in one that is up to 0.1 eV per atom above the lowest, with another gap and another ranking of the magnetic orders. In our tests, r²SCAN's volumes for metals with moments on americium ran from 4 to 15% too large. In our tests against measurement, r²SCAN bound trivalent americium too weakly, by about 0.8 eV for each Am atom, and tetravalent by 0.4. So it can make americium divalent where it really isn't.", "The ground state's moments on americium are the spins alone, without the orbital moments that spin–orbit coupling brings. In trivalent americium, the usual kind, the orbital moment cancels the spin, so americium may really have no moment.", "DFT can miss strong correlation in the 5f bands of americium, so the real states at the Fermi level may be quite different.", "Without a U, r²SCAN can turn an insulating oxide or halide with moments into a metal.", "r²SCAN can give a metal moments that are too large, or that the real one lacks, and can choose the wrong order."], "caution": "The crystal's structure or ground state is in some doubt; see the notes after the results.", "values": {"band_gap_eV": 0.3, "gap_type": "indirect", "valence_top_at": "near k = (1, 0.33, −0.33)", "conduction_bottom_at": "Γ", "least_direct_gap_eV": 0.48, "least_direct_gap_at": "Γ", "band_gap_with_spin_orbit_eV": null}, "structure": {"cell": {"a": 12.902, "b": 3.959, "c": 9.73, "beta": 122.3}, "sites": [["Am", "4i", 0.0378, 0, 0.3019], ["Am", "4i", 0.3378, 0, 0.9371], ["O", "4i", 0.1516, 0, 0.9293], ["O", "4i", 0.4561, 0, 0.8204], ["Br", "4i", 0.3298, 0, 0.3773]], "relaxed_in": "r²SCAN", "starting_structure": "a guess, made by putting other elements into another crystal's structure, with its cell estimated from like compounds, by learned potentials and a fit to DFT's volumes"}, "ground_state": {"method": "r²SCAN", "program": "our DFT code", "energy_above_hull_meV_per_atom": 0, "band_gap_eV": 0.0, "band_gap_with_spin_orbit_eV": 0.0, "magnetic_order": "ferromagnetic", "kind_of_order_is_decided_in_this_method": false}, "notes_on_the_results": {"notes": ["Both edges belong to the majority spin.", "The remaining notes are on the crystal's structure and ground state.", "The magnetic order is undecided, since the lowest states are too close to rank with confidence.", "Spin–orbit coupling takes the ground state's density of states at the Fermi level from 0.52 to 0.92 per eV per atom. So large a change may come from a sharp peak, and is then unreliable."]}, "run_times": {"this_property": ["Our DFT code, HSE06 single point with band energies, 3 runs (10 atoms, 81 k-points, spin-polarised): from 8.1 min (bands at 8 k-points) to 11 min (bands at 5 k-points) on 16 vCPUs (AMD EPYC), summing to 30 min.", "Our DFT code, PBEsol+U single point, 2 runs (10 atoms, 24 k-points, spin-polarised): 18 to 55 s each on 4 vCPUs.", "Our DFT code, PBEsol+U search for the lowest filling of the orbitals (10 atoms, 24 k-points, spin-polarised, light settings): 95 s on 4 vCPUs (Intel Xeon).", "Together these used 8.2 vCPU-hours."]}}